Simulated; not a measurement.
{"series": "Responses to fields and strains: GaN with n Y on cation sites, in a cell of 48 formula units, as a film at 0% strain", "what_changes": "the number n", "about": "These values are gathered from the members' own records, and the series may have further members that aren't given here. A pair of members is compared in the methods that have both. The methods disagree on it if two put it in opposite orders, each by more than any stated margin, and it's otherwise too close to tell if one is within that margin. Signs are counted likewise. A percentage is null where the mean size is within the margin. Agreement between methods doesn't show that they're right.", "quantities": [{"quantity": "the wurtzite phase's static permittivity along c", "methods_and_checks": ["DFT, for one domain at 0 K, from structures that the learned potential PET-MAD proposed. Each functional has its own relaxations. Against measurements, the static permittivity of stress-free cells in r²SCAN+rVV10 had errors of +0 to +1% (2 values) in GaN."], "members": [{"member": "n = 0 (Ga48N48)", "r²SCAN+rVV10": 10.54, "r²SCAN": 10.63, "PBEsol": 11.19, "LDA": 10.7}, {"member": "n = 4 (Ga44Y4N48)", "r²SCAN+rVV10": 11.57, "r²SCAN": 11.67, "PBEsol": 12.26, "LDA": 11.78}, {"member": "n = 8 (Ga40Y8N48)", "r²SCAN+rVV10": 12.55, "r²SCAN": 12.65, "PBEsol": 13.28, "LDA": 12.81}, {"member": "n = 16 (Ga32Y16N48)", "r²SCAN+rVV10": 15.05, "r²SCAN": 15.17, "PBEsol": 15.86, "LDA": 15.36}], "agreement": {"margin": 0.05, "all methods": {"on_each_member's_sign": {"agree": 4, "disagree": 0}, "on_each_pair's_order": {"agree": 6, "disagree": 0}}, "r²SCAN against r²SCAN+rVV10": {"on_each_member's_sign": {"agree": 4, "disagree": 0}, "on_each_pair's_order": {"agree": 6, "disagree": 0}, "mean_difference": 0.103, "mean_absolute_difference_as_percent_of_the_mean_size": 0.8, "mean_absolute_difference_in_changes_between_members_as_percent_of_their_mean_size": 0.6}, "PBEsol against r²SCAN+rVV10": {"on_each_member's_sign": {"agree": 4, "disagree": 0}, "on_each_pair's_order": {"agree": 6, "disagree": 0}, "mean_difference": 0.72, "mean_absolute_difference_as_percent_of_the_mean_size": 5.8, "mean_absolute_difference_in_changes_between_members_as_percent_of_their_mean_size": 3.6}, "LDA against r²SCAN+rVV10": {"on_each_member's_sign": {"agree": 4, "disagree": 0}, "on_each_pair's_order": {"agree": 6, "disagree": 0}, "mean_difference": 0.235, "mean_absolute_difference_as_percent_of_the_mean_size": 1.9, "mean_absolute_difference_in_changes_between_members_as_percent_of_their_mean_size": 3.4}}}, {"quantity": "the wurtzite phase's e33, in C/m²", "methods_and_checks": ["DFT, for one domain at 0 K, from structures that the learned potential PET-MAD proposed. Each functional has its own relaxations. This quantity wasn't checked against measurements in GaN."], "members": [{"member": "n = 0 (Ga48N48)", "r²SCAN+rVV10": 0.79, "r²SCAN": 0.73, "PBEsol": 0.75, "LDA": 0.81}, {"member": "n = 4 (Ga44Y4N48)", "r²SCAN+rVV10": 1.13, "r²SCAN": 1.06, "PBEsol": 1.1, "LDA": 1.18}, {"member": "n = 8 (Ga40Y8N48)", "r²SCAN+rVV10": 1.36, "r²SCAN": 1.29, "PBEsol": 1.35, "LDA": 1.43}, {"member": "n = 16 (Ga32Y16N48)", "r²SCAN+rVV10": 1.88, "r²SCAN": 1.81, "PBEsol": 1.91, "LDA": 1.99}], "agreement": {"margin": 0.015, "all methods": {"on_each_member's_sign": {"agree": 4, "disagree": 0}, "on_each_pair's_order": {"agree": 6, "disagree": 0}}, "r²SCAN against r²SCAN+rVV10": {"on_each_member's_sign": {"agree": 4, "disagree": 0}, "on_each_pair's_order": {"agree": 6, "disagree": 0}, "mean_difference": -0.0675, "mean_absolute_difference_as_percent_of_the_mean_size": 5.2, "mean_absolute_difference_in_changes_between_members_as_percent_of_their_mean_size": 0.9}, "PBEsol against r²SCAN+rVV10": {"on_each_member's_sign": {"agree": 4, "disagree": 0}, "on_each_pair's_order": {"agree": 6, "disagree": 0}, "mean_difference": -0.0125, "mean_absolute_difference_as_percent_of_the_mean_size": 2.1, "mean_absolute_difference_in_changes_between_members_as_percent_of_their_mean_size": 6.6}, "LDA against r²SCAN+rVV10": {"on_each_member's_sign": {"agree": 4, "disagree": 0}, "on_each_pair's_order": {"agree": 6, "disagree": 0}, "mean_difference": 0.0625, "mean_absolute_difference_as_percent_of_the_mean_size": 4.8, "mean_absolute_difference_in_changes_between_members_as_percent_of_their_mean_size": 8.3}}}, {"quantity": "the wurtzite phase's d33 with its plane clamped, in pm/V", "methods_and_checks": ["DFT, for one domain at 0 K, from structures that the learned potential PET-MAD proposed. Each functional has its own relaxations. This quantity wasn't checked against measurements in GaN."], "members": [{"member": "n = 0 (Ga48N48)", "r²SCAN+rVV10": 1.96, "r²SCAN": 1.82, "PBEsol": 1.96, "LDA": 1.98}, {"member": "n = 4 (Ga44Y4N48)", "r²SCAN+rVV10": 3.39, "r²SCAN": 3.23, "PBEsol": 3.51, "LDA": 3.52}, {"member": "n = 8 (Ga40Y8N48)", "r²SCAN+rVV10": 4.8, "r²SCAN": 4.6, "PBEsol": 5.05, "LDA": 5.03}, {"member": "n = 16 (Ga32Y16N48)", "r²SCAN+rVV10": 8.72, "r²SCAN": 8.46, "PBEsol": 9.48, "LDA": 9.28}], "agreement": {"margin": 0.05, "all methods": {"on_each_member's_sign": {"agree": 4, "disagree": 0}, "on_each_pair's_order": {"agree": 6, "disagree": 0}}, "r²SCAN against r²SCAN+rVV10": {"on_each_member's_sign": {"agree": 4, "disagree": 0}, "on_each_pair's_order": {"agree": 6, "disagree": 0}, "mean_difference": -0.19, "mean_absolute_difference_as_percent_of_the_mean_size": 4.0, "mean_absolute_difference_in_changes_between_members_as_percent_of_their_mean_size": 1.8}, "PBEsol against r²SCAN+rVV10": {"on_each_member's_sign": {"agree": 4, "disagree": 0}, "on_each_pair's_order": {"agree": 6, "disagree": 0}, "mean_difference": 0.282, "mean_absolute_difference_as_percent_of_the_mean_size": 6.0, "mean_absolute_difference_in_changes_between_members_as_percent_of_their_mean_size": 11.1}, "LDA against r²SCAN+rVV10": {"on_each_member's_sign": {"agree": 4, "disagree": 0}, "on_each_pair's_order": {"agree": 6, "disagree": 0}, "mean_difference": 0.235, "mean_absolute_difference_as_percent_of_the_mean_size": 5.0, "mean_absolute_difference_in_changes_between_members_as_percent_of_their_mean_size": 7.9}}}, {"quantity": "the wurtzite phase's thickness coupling kt², in %", "methods_and_checks": ["DFT, for one domain at 0 K, from structures that the learned potential PET-MAD proposed. Each functional has its own relaxations. This quantity wasn't checked against measurements in GaN."], "members": [{"member": "n = 0 (Ga48N48)", "r²SCAN+rVV10": 1.6, "r²SCAN": 1.4, "PBEsol": 1.5, "LDA": 1.7}, {"member": "n = 4 (Ga44Y4N48)", "r²SCAN+rVV10": 3.6, "r²SCAN": 3.2, "PBEsol": 3.4, "LDA": 3.8}, {"member": "n = 8 (Ga40Y8N48)", "r²SCAN+rVV10": 5.5, "r²SCAN": 5.0, "PBEsol": 5.5, "LDA": 5.9}, {"member": "n = 16 (Ga32Y16N48)", "r²SCAN+rVV10": 11.0, "r²SCAN": 10.2, "PBEsol": 11.4, "LDA": 11.9}], "agreement": {"margin": 0.15, "all methods": {"on_each_member's_sign": {"agree": 4, "disagree": 0}, "on_each_pair's_order": {"agree": 6, "disagree": 0}}, "r²SCAN against r²SCAN+rVV10": {"on_each_member's_sign": {"agree": 4, "disagree": 0}, "on_each_pair's_order": {"agree": 6, "disagree": 0}, "mean_difference": -0.475, "mean_absolute_difference_as_percent_of_the_mean_size": 8.8, "mean_absolute_difference_in_changes_between_members_as_percent_of_their_mean_size": 6.3}, "PBEsol against r²SCAN+rVV10": {"on_each_member's_sign": {"agree": 4, "disagree": 0}, "on_each_pair's_order": {"agree": 6, "disagree": 0}, "mean_difference": 0.025, "mean_absolute_difference_as_percent_of_the_mean_size": 3.2, "mean_absolute_difference_in_changes_between_members_as_percent_of_their_mean_size": 6.3}, "LDA against r²SCAN+rVV10": {"on_each_member's_sign": {"agree": 4, "disagree": 0}, "on_each_pair's_order": {"agree": 6, "disagree": 0}, "mean_difference": 0.4, "mean_absolute_difference_as_percent_of_the_mean_size": 7.4, "mean_absolute_difference_in_changes_between_members_as_percent_of_their_mean_size": 8.6}}}, {"quantity": "the wurtzite phase's C33, in GPa", "methods_and_checks": ["DFT, for one domain at 0 K, from structures that the learned potential PET-MAD proposed. Each functional has its own relaxations. Against measurements, the stiffness of stress-free cells in r²SCAN+rVV10 had errors of −2 to +5% (5 values) in GaN."], "members": [{"member": "n = 0 (Ga48N48)", "r²SCAN+rVV10": 404.0, "r²SCAN": 399.0, "PBEsol": 382.0, "LDA": 409.0}, {"member": "n = 4 (Ga44Y4N48)", "r²SCAN+rVV10": 333.0, "r²SCAN": 329.0, "PBEsol": 313.0, "LDA": 334.0}, {"member": "n = 8 (Ga40Y8N48)", "r²SCAN+rVV10": 283.0, "r²SCAN": 281.0, "PBEsol": 267.0, "LDA": 284.0}, {"member": "n = 16 (Ga32Y16N48)", "r²SCAN+rVV10": 216.0, "r²SCAN": 214.0, "PBEsol": 202.0, "LDA": 214.0}], "agreement": {"margin": 1.5, "all methods": {"on_each_member's_sign": {"agree": 4, "disagree": 0}, "on_each_pair's_order": {"agree": 6, "disagree": 0}}, "r²SCAN against r²SCAN+rVV10": {"on_each_member's_sign": {"agree": 4, "disagree": 0}, "on_each_pair's_order": {"agree": 6, "disagree": 0}, "mean_difference": -3.25, "mean_absolute_difference_as_percent_of_the_mean_size": 1.1, "mean_absolute_difference_in_changes_between_members_as_percent_of_their_mean_size": 1.8}, "PBEsol against r²SCAN+rVV10": {"on_each_member's_sign": {"agree": 4, "disagree": 0}, "on_each_pair's_order": {"agree": 6, "disagree": 0}, "mean_difference": -18.0, "mean_absolute_difference_as_percent_of_the_mean_size": 5.8, "mean_absolute_difference_in_changes_between_members_as_percent_of_their_mean_size": 4.6}, "LDA against r²SCAN+rVV10": {"on_each_member's_sign": {"agree": 4, "disagree": 0}, "on_each_pair's_order": {"agree": 6, "disagree": 0}, "mean_difference": 1.25, "mean_absolute_difference_as_percent_of_the_mean_size": 0.7, "mean_absolute_difference_in_changes_between_members_as_percent_of_their_mean_size": 3.4}}}]}